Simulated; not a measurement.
{"formula": "Hf2Ni3P3", "space_group": "Pnma", "property": "orbital make-up of the electronic states", "method": {"name": "r²SCAN, with Löwdin's projections of the states", "program": "our DFT code", "known_error": "In our tests on 61 crystals, our DFT code and VASP agreed within 0.05 eV on a centre and 1 point on a share nine times in ten, but another choice of orbitals often changes a share by 10 to 60% of itself, and typically moves a centre by 0.1 eV, or by 0.3 for an early metal's d and 0.7 for a metal's p."}, "notes": ["Our DFT code projects the states on free atoms' orbitals, made orthogonal by Löwdin's method, and our own script averages over energy, so counts and shares are approximate.", "A shell's centre is the mean energy of the middle 80% of its filled states, over all its element's atoms, and its marks are the means around their 10% and 90% points. Its count includes its share of the bonds, so a formally empty shell has one too.", "Energies are from the Fermi level, and states are counted down to −12 eV, or −17 for Hf 5d and P 3p. A shell may have gaps between its marks, so its centre is a mean and needn't be a level. Weight in a distant band can pull a mark far out, and the centre too.", "Densities of states are of both spins, and are converged to about 5%, except beside narrow peaks and in dips. Those at the Fermi level are averaged over about 0.1 eV, so beside a steep edge they take in its tail.", "The rest of the states lies in shells that aren't named, such as most elements' outer s, or in no orbital, as between the atoms. Most metals' empty p shells aren't projected on, so their neighbours' counts and shares take in part of that weight.", "These states are calculated without spin–orbit coupling, which would split Hf 5d."], "structure": {"cell": {"a": 12.212, "b": 3.591, "c": 9.953}, "sites": [["Hf", "4c", 0.0042, 0.25, 0.1644], ["Hf", "4c", 0.2901, 0.25, 0.0737], ["Ni", "4c", 0.018, 0.25, 0.5958], ["Ni", "4c", 0.283, 0.25, 0.3659], ["Ni", "4c", 0.3349, 0.25, 0.7755], ["P", "4c", 0.1015, 0.25, 0.3973], ["P", "4c", 0.1453, 0.25, 0.762], ["P", "4c", 0.3729, 0.25, 0.555]], "relaxed_in": "r²SCAN", "starting_structure": "a calculated one from the Materials Project"}, "values": {"filled_shells": {"Hf 5d": {"electrons_per_atom": 3.2, "centre_eV": -3.67, "lower_mark_eV": null, "upper_mark_eV": -0.7}, "Ni 3d": {"electrons_per_atom": 8.8, "centre_eV": -2.66, "lower_mark_eV": -4.9, "upper_mark_eV": -1.1}, "P 3p": {"electrons_per_atom": 3.8, "centre_eV": -5.08, "lower_mark_eV": -7.3, "upper_mark_eV": -1.8}}, "states_at_the_fermi_level_per_eV_per_atom": 0.43, "mean_states_per_eV_per_atom_in_ranges_from_the_fermi_level": {"−1.5 to 0 eV": 0.59, "−0.3 to 0 eV": 0.54, "0 to 0.3 eV": 0.33, "0 to 1.5 eV": 0.37}, "shares_at_the_fermi_level_percent": {"Ni 3d": 49, "Hf 5d": 26, "P 3p": 20, "the rest": 5}, "states_at_the_fermi_level_per_eV_per_atom_of_its_element": {"Hf 5d": 0.44, "Ni 3d": 0.56, "P 3p": 0.23}}, "ground_state": {"method": "r²SCAN", "program": "our DFT code", "energy_above_hull_meV_per_atom": 0, "magnetic_order": "none"}, "notes_on_the_results": {"notes": ["Part of Hf 5d lies far down, among the s bands, which pull its lower mark down to −9.6 eV, so that isn't given as a value.", "Within 1.5 eV of the Fermi level the density of states, per eV and atom and averaged over about 0.1 eV, is highest (0.89) at the lower end of that range. Within 1.5 eV of the Fermi level it is lowest (0.17) at +0.40 eV."]}, "run_times": {"this_property": ["Our DFT code, r²SCAN single point with density of states (32 atoms, 120 k-points, 756-point k-mesh for the density of states): 6.5 min on 16 vCPUs (AMD EPYC)."]}}